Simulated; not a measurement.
{"formula": "KBaB5O9", "space_group": "P2_1/c", "property": "relaxed structure and ground state", "method": {"name": "r²SCAN+D4", "program": "dft", "in_general": "The crystal is relaxed with density functional theory in a plane-wave PAW code, using r²SCAN+D4, with spin. That is r²SCAN, a meta-GGA functional, with the D4 correction for dispersion forces. DFT starts from a learned potential's guess (PET-MAD or PET-OMat) where that lies near the starting structure, and from the starting structure too where the guess goes far. A few collinear magnetic orders are tried wherever a moment survives, and the relaxation keeps the starting symmetry unless such an order lowers it. All this is at 0 K, for perfectly ordered crystals, without zero-point energy, spin–orbit coupling or a Hubbard U. D4 adds an attraction between pairs of atoms, whose strength goes by their elements, their numbers of neighbours and their estimated charges, and a term for triples. For many elements the pairs' strength can change abruptly with the number of neighbours, which put steps of up to 40 meV per atom in the energies of their measured crystals as we scaled the cells. Such steps turned up with Be, Na, Mg, K, Ca, Cr, Mn, Fe, Co, Ni, Rb, Sr, Tc, Ru, Pd, In, Sn, Cs, Ba, Eu, Re, Os, Tl and Pb, though seldom with some of them. Smaller ones, of up to about 7 meV per atom, also turned up with some of the other elements, most often Mo and W."}, "notes": ["The dispersion term of r²SCAN+D4 can change abruptly with an atom's number of neighbours. As we scaled measured crystals' cells, this put steps of up to 12 meV per atom in the energies of some with K, and of up to 10 meV per atom in the energies of some with Ba. We didn't check this crystal or its elements' references for such a step. One could make its cell and energy wrong."], "values": {"volume_Å3_per_atom": 12.27, "density_g_per_cm3": 3.17, "formation_energy_eV_per_atom": -2.755, "band_gap_eV": 5.7, "least_direct_gap_eV": 5.71, "magnetic_order": "none"}, "structure": {"cell": {"a": 6.677, "b": 14.451, "c": 8.408, "beta": 104.55}, "sites": [["K", "4e", 0.0339, 0.0861, 0.3434], ["Ba", "4e", 0.4067, 0.7263, 0.4395], ["B", "4e", 0.0469, 0.1518, 0.8648], ["B", "4e", 0.0857, 0.2448, 0.6233], ["B", "4e", 0.2961, 0.5602, 0.7269], ["B", "4e", 0.3323, 0.115, 0.7313], ["B", "4e", 0.4188, 0.5485, 0.1704], ["O", "4e", 0.0097, 0.1827, 0.0223], ["O", "4e", 0.0143, 0.7295, 0.7554], ["O", "4e", 0.0898, 0.5723, 0.6925], ["O", "4e", 0.247, 0.1899, 0.6072], ["O", "4e", 0.261, 0.1282, 0.8776], ["O", "4e", 0.2821, 0.0255, 0.6521], ["O", "4e", 0.3584, 0.6361, 0.1416], ["O", "4e", 0.3698, 0.0278, 0.271], ["O", "4e", 0.4358, 0.6302, 0.7242]], "relaxed_in": "r²SCAN+D4", "starting_structure": "a measured one from the Crystallography Open Database", "before_relaxation": {"space_group": "P2_1/c", "cell": {"a": 6.668, "b": 14.511, "c": 8.419, "beta": 105.09}, "sites": [["K", "4e", 0.0321, 0.0855, 0.3367], ["Ba", "4e", 0.4094, 0.7298, 0.4426], ["B", "4e", 0.044, 0.1542, 0.8642], ["B", "4e", 0.084, 0.2439, 0.6209], ["B", "4e", 0.295, 0.5611, 0.7278], ["B", "4e", 0.335, 0.1143, 0.7321], ["B", "4e", 0.42, 0.5474, 0.1748], ["O", "4e", 0.0111, 0.1848, 0.0195], ["O", "4e", 0.0153, 0.7304, 0.7581], ["O", "4e", 0.0897, 0.5746, 0.6933], ["O", "4e", 0.2464, 0.1877, 0.6057], ["O", "4e", 0.2609, 0.1304, 0.878], ["O", "4e", 0.2828, 0.0259, 0.6571], ["O", "4e", 0.362, 0.6354, 0.1487], ["O", "4e", 0.3672, 0.0254, 0.271], ["O", "4e", 0.4356, 0.6317, 0.7207]]}}, "measured": ["Measured at an unlisted temperature: a = 6.668 Å, b = 14.511 Å, c = 8.419 Å and β = 105.09° (Mutailipu et al., Inorganic Chemistry, 2016; COD 4348978). The relaxed volume is 0.2% smaller. In the measured cell, the relaxed fractional coordinates put every atom within 0.06 Å of its measured place."], "notes_on_the_results": {"notes": ["Relaxed KBaB₅O₉: space group P2_1/c, 64 atoms in the primitive cell, 12.27 Å³ per atom, 3.17 g/cm³", "Neighbours: K has 8 O at 2.61 to 3.01 Å. Ba has 8 O at 2.69 to 2.95 Å [distorted BaO₈ hexagonal bipyramid]. B1 and B4 have 4 O at 1.44 to 1.51 Å. B2, B3 and B5 have 3 O at 1.33 to 1.41 Å. O1, O2 and O4 have 2 B at 1.36 to 1.51 Å (121 to 132° apart), 1 Ba at 2.73 to 2.95 Å and 1 K at 2.76 to 3.01 Å. O3 and O8 have 2 B at 1.35 to 1.47 Å (123 to 134° apart) and 1 K at 2.61 to 2.69 Å. O5 has 2 B at 1.44 and 1.45 Å (120° apart) and 1 Ba at 2.75 Å. O6 has 2 B at 1.39 and 1.46 Å (124° apart) and 2 K at 2.66 and 2.84 Å. O7 has 1 B at 1.33 Å, 2 Ba at 2.69 and 2.77 Å and 1 K at 2.75 Å. O9 has 2 B at 1.38 and 1.51 Å (123° apart) and 2 Ba at 2.73 and 2.79 Å. The shortest K–B distance is 3.04 Å, Ba–B 3.22 Å, K–K 3.73 Å and K–Ba 3.86 Å.", "Formation energy: −2.755 eV per atom, from bcc K (space group Im-3m), bcc Ba (space group Im-3m), α-rhombohedral B (space group R-3m) and O₂ molecules.", "Magnetism: no moments survive from a start with parallel spins.", "Band gap (r²SCAN+D4): 5.70 eV, indirect, from a point near k = (0.22, 0, 0.12) to Γ. At their nearest, the two edges' k-points lie 0.25 Å⁻¹ apart. The least direct gap is 5.71 eV, at Γ. Here k is in the reciprocal axes of the conventional cell."]}, "run_times": {"this_calculation": ["The learned potential PET-MAD, first guess at the structure, which DFT may not use (64 atoms): 30 s on 4 vCPUs (AMD EPYC).", "r²SCAN+D4 single point, 2 runs (64 atoms): 34 s (12 k-points, spin-polarised) and 63 s (60 k-points) on 16 vCPUs.", "r²SCAN+D4 relaxation (64 atoms, 12 k-points, 7 steps): 71 s on 16 vCPUs (Intel Xeon).", "r²SCAN+D4 single point with band energies, 2 runs (64 atoms, 12 k-points): 28 s (bands at 47 k-points) and 29 s (bands at 15 k-points) on 16 vCPUs.", "Together these used 62 vCPU-minutes."]}}